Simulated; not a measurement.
{"formula": "Sb4O4(SO4)(OH)2", "space_group": "Pca2_1", "property": "point defect", "of": {"defect": "H vacancy", "site": ["H", "4a", 0.1382, -0.0154, 0.111]}, "method": {"name": "r²SCAN supercell at one k-point, searched from several starting structures in PBEsol, corrected for its size, and set against HSE06's band edges", "program": "VASP 6.6.1, with our DFT code for the band edges and the permittivity, and pydefect 0.10.1 for the correction"}, "notes": ["Charges from +1 to −3 were calculated, in a supercell of 136 atoms whose images lie 11.6 Å apart. There, at one mean-value k-point, away from Γ, VASP relaxed eleven defect structures with PBEsol, and then, with r²SCAN, the best at each charge that the defect held. A relaxation stops, often at its first step in the second functional, once it is predicted to gain under 4 meV more in the first or 8 meV in the second, and that gain is counted. One that runs out of steps may have up to 50 meV left. The size correction (after Kumagai and Oba) uses a static permittivity of 13 to 26 by axis. Of two sites it is on the one that is lowest at a charge of −1, by 0.03 eV in PBEsol. Its other charges were started only there, and on another site its levels may differ.", "The remaining notes are on the crystal's structure and ground state.", "The gap in r²SCAN is typically 20 to 30% too narrow, by our tests."], "caution": "Some of these results are doubtful; see the notes after them.", "values": {"host_band_gap_eV": 4.65, "stable_charges": [1, -1], "further_charges_may_be_stable": true, "transition_levels": [{"charges": "+1/-1", "above_valence_band_eV": 1.25, "below_conduction_band_eV": 3.4}], "formation_energy_with_fermi_level_at_valence_band_top_eV": {"+1": 0.12, "0": 1.69, "-1": 2.62}, "formation_energy_with_fermi_level_in_mid_gap_eV": 0.3, "growth_for_these_energies": {"chemical_potentials_from_elements_at_0_K_eV": {"H": -0.7}, "in_equilibrium_with": ["solid SbO₂ from the Materials Project", "solid Sb₂O₂(SO₄) (structure by analogy)"]}, "capture_of_a_carrier": {"charge_before": 1, "captures": "electron", "zero_phonon_line_eV": 3.07, "relaxation_energy_eV": 2.06, "mean_phonon_energy_meV": 48, "huang_rhys_factor": null, "classical_barrier_to_nonradiative_capture_eV": 0.13, "emission_peak_if_radiative_eV": 1.01, "emission_width_at_300_K_eV": 0.87}}, "structure": {"cell": {"a": 5.803, "b": 11.308, "c": 15.024}, "sites": [["Sb", "4a", 0.0209, 0.1382, 0], ["Sb", "4a", 0.0529, 0.3586, 0.4839], ["Sb", "4a", 0.1032, 0.4124, 0.1586], ["Sb", "4a", 0.1545, 0.0928, 0.3188], ["O", "4a", 0.0383, 0.2916, 0.7703], ["O", "4a", 0.0717, 0.0104, 0.8844], ["O", "4a", 0.1165, 0.4905, 0.5859], ["O", "4a", 0.1543, 0.8879, 0.2201], ["O", "4a", 0.1477, 0.7515, 0.8176], ["O", "4a", 0.1847, 0.294, 0.0668], ["O", "4a", 0.2044, 0.1922, 0.428], ["O", "4a", 0.2233, 0.0369, 0.0714], ["O", "4a", 0.2193, 0.4475, 0.9134], ["O", "4a", 0.2268, 0.698, 0.6635], ["H", "4a", 0.1382, -0.0154, 0.111], ["H", "4a", 0.1408, 0.3976, 0.8702], ["S", "4a", 0.1818, 0.7623, 0.244]], "relaxed_in": "r²SCAN", "starting_structure": "a measured one from the Crystallography Open Database"}, "ground_state": {"method": "r²SCAN", "program": "our DFT code", "energy_above_hull_meV_per_atom": 0, "magnetic_order": "none"}, "notes_on_the_results": {"notes": ["Aligned by the mean electrostatic potential, HSE06's valence-band top lies 0.46 eV below r²SCAN's, and its conduction-band bottom 0.30 eV above r²SCAN's, whose gap is 3.89 eV with the supercell's settings. These values leave out spin–orbit coupling, which narrows the ground state's gap by 0.04 eV. Unless it is said below, a deep level stays put while those edges move, so its depth changes by that edge's shift.", "The level (+1/−1) takes more than one electron at once (negative U), and there the charge 0 lies 0.33 eV higher.", "At a charge of −1, its nearest O (at first 0.97 Å away) moves about 0.5 Å outwards. At a charge of +1, one O atom nearby moves 1.5 Å, and then has 2 Sb at 1.90 to 2.00 Å, and one O and one Sb have formed a bond of 2.16 Å. At a charge of −3, its nearest O (at first 0.97 Å away) moves about 0.45 Å outwards.", "By these energies the crystal can't form from H₂ and O₂ at 1000 K and 1 bar (−0.71 eV for H and −1.10 eV for O), so the growth that needs the least of those gases is taken, whether or not it is the best.", "At a charge of +1 the defect can capture an electron from the conduction-band bottom, which frees 3.07 eV. The atoms then move, by 18.5 amu^½ Å in mass-weighted distance, and give 2.06 eV to phonons, so the emission peaks at 1.01 eV. Of that relaxation, 0.28 eV is the correction for the cell's size, mostly for the ions' polarisation beyond it. The motion and its forces are only those within the cell. By the forces that set off that motion, the phonons' mean energy is 48 meV, and so the Huang–Rhys factor is 43. That makes the band 0.74 eV wide at half its height in the cold, and 0.87 eV at 300 K. The two states' parabolas cross 0.13 eV up, which is the classical barrier to capture without light. Any error in HSE06's gap passes into these energies. This capture is at the level (+1/0), 1.58 eV above the valence-band top and 3.07 eV below the conduction-band bottom. That isn't among the levels above, since the state at a charge of 0 misses being stable by 0.33 eV where it comes nearest. In that state, with one unpaired electron and 80% of the atoms' spin on one Sb and three O, its nearest O (at first 0.97 Å away) moves about 0.4 Å outwards. Stiff modes rule the phonons' mean energy, and far softer ones the atoms' motion, so that Huang–Rhys factor can't be trusted. The electron is taken from its band's edge, though by this method it first traps itself in this crystal, by 1.10 eV, which would lower the zero-phonon line by as much. In our tests in GaN, this method's emission peaks were 0.15 to 0.9 eV too low.", "At a charge of −3, but for the move of the conduction-band bottom to HSE06's, electrons are bound hardly more deeply than in the perfect crystal, if at all, and may lie on the host. So that charge isn't counted. Whether a charge more negative than −1 is stable isn't known, since that turns on an energy that this method can't give.", "These numbers aren't settled, and are only for information. With the Fermi level at the valence-band top, the formation energy came out at 6.58 eV at a charge of −2 and 9.85 eV at −3. Counted from the valence-band top, the runs put the level (−1/−3) at 3.61 eV.", "With the Fermi level less than 2.03 eV below the conduction-band bottom its energy is below zero, so it would form until it had pushed the Fermi level back.", "Only the nearest neighbours are listed, so longer bonds may be left out. HSE06 often makes so wide a gap too narrow, by a few tenths of an eV or, in the widest, by over 2 eV, so levels may lie further from one edge or both than is given, and one just inside the true gap may be missed. The edges' error also passes into the formation energies of charged states, and of those with a shallow or localised carrier."], "on_the_method": {"known_error": "This sort of defect wasn't checked systematically, but donors' levels deeper than 0.1 eV were 0.4 eV from measured ones on average, and anion vacancies' 0.6 eV; formation energies were 0.5 eV off for Schottky and Frenkel pairs, nearly all in halides, and a like calculation of neutral oxygen vacancies was 0.8 eV off."}}, "run_times": {"this_property": ["Our DFT code, HSE06 single point (68 atoms, 6 k-points): 3.9 min on 32 vCPUs (AMD EPYC).", "Our DFT code, r²SCAN single point with band energies (68 atoms, 30 k-points, bands at 4 k-points): 46 s on 16 vCPUs (AMD EPYC).", "Our DFT code, r²SCAN DFPT Γ-point phonons, permittivity and Born charges with their ground state (68 atoms, 8 k-points, further k-points of its own for the field's response): 6.5 min on 16 vCPUs (AMD EPYC).", "pydefect, finite-size charge corrections, 22 runs: 2 to 7 s each on 4 vCPUs (AMD EPYC), summing to 80 s.", "Its runs, timed or not, include those on the perfect crystal, and any on an element, but not those behind its hull of competing phases."]}}